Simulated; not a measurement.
{"title": "the dangling bond of (*Si)₃Si• taking F from F₂, on Si(111), with one H on each top Si atom", "sort": "a dangling bond's halogenation", "process": "chemical etching, by neutral molecules or atoms in a vacuum, with no ions, light or solvent", "equation": "(*Si)₃Si• + F₂(g) → (*Si)₃SiF + F(g)", "notation": "A star marks an atom that is bound to the rest of the solid, a dot a dangling bond, and (g) one molecule or atom in the gas.", "surface": "Si(111), with one H on each top Si atom. On the reacting Si atom, H was taken off, which leaves a dangling bond.", "molecules": ["F₂, fluorine"], "series": [{"series": "A dangling bond takes a halogen from a molecule (the surface: Si(111), with one H on each top Si atom; the site: 1; the atom's end groups: none; the atom's bonds to the solid: 3)", "what_changes": "the etchant", "here": "F₂"}, {"series": "A dangling bond takes a halogen from a molecule (the etchant: F₂; the atom's end groups: none; the atom's bonds to the solid: 3)", "what_changes": "the surface and its site", "here": "Si(111), with one H on each top Si atom; site 1; (*Si)₃Si"}], "method": {"slab": "The slab was cut from the bulk crystal, with 3 bilayers and an H-capped back. The lowest bilayer and its H are held. For this record DFT relaxed all but the 27 held atoms of the slab's 71 (Si₅₄H₁₇), in a periodic cell of 11.53 by 11.53 Å at 120° (1.15 nm²) that is 27.5 Å high. The cell's sides and the held atoms' places were set beforehand, with our DFT code, another plane-wave PAW code.", "dft": "Plane-wave PAW DFT in VASP 6.6.1, with a cutoff of 500 eV, a 2×2 mesh of k-points shifted from Γ by 0.5 and 0.5 of a step, Gaussian smearing of 0.01 eV and a dipole correction. Each gas is one molecule in a box, at the same cutoff. The PAW datasets are VASP's F_GW_new, H_GW and Si, whose projectors are applied in real space on slabs. Structures were converged on r²SCAN+rVV10's own forces, to 0.03 eV/Å unless a doubt says otherwise, by our optimiser, in which a learned potential only chooses the next point. Each energy is then a single point from a fresh start, with its total moment held at a whole number. Where a closed shell on a slab had orbitals that polarise easily, or a narrow gap, a start with opposed moments was tried too, and a triplet if that won, if the gap was narrow or, in r²SCAN+rVV10, if one atom had filled and empty levels close together. A molecule with a small gap was tried at other total moments. Other methods began from r²SCAN+rVV10's moments, and on a slab kept an open shell's total. The lowest state is given, and that search can miss a lower one. The values in HSE06-D3(BJ), rev-vdW-DF2 and RPBE are such single points on r²SCAN+rVV10's structures, and not those methods' own minima or saddles. RPBE has no dispersion term, so can put a state that dispersion binds, as it does a large adsorbed molecule, far too high. Short launches in RPBE start each run, seed its spins, and print the charges of r²SCAN+rVV10's orbitals, which they then hold still. Their energies and forces, of which VASP can warn, aren't used. HSE06's exact exchange is on VASP's coarser grid (PRECFOCK = Fast), which by an estimate puts about 1% of such cases off by 0.02 to 0.05 eV, or over 10% of a small value.", "search": "Paths were searched with the potential PET-MAD (PET-MAD-S 1.6, learned from r²SCAN without spin), with D3(BJ) added. From 1 choice of reacting atoms it relaxed 80 poses with the bonds half made, tried to climb from 16 of them to saddles, and drove the bonds from 10 other starts, and found 9 paths, repeats included. One of the lowest paths was then tried in DFT. A lower path, or another reaction altogether, may exist. Any barrier between the gas and the path's start wasn't searched for in DFT. Beside those counts, a second search from 40 new starts, with another learned potential, offered DFT no further path. The lowest product was also sought by a second search, from new starts.", "zero_point_terms": "They are harmonic, from the vibrations of 6 atoms at and around the reacting bonds, with all the others held. DFT's are from central differences of 0.03 Å, which soften the turning of an X–H, so that a free H₂'s or HF's reads up to about 200i cm⁻¹. "}, "known_errors": ["For five abstractions of H from silanes and germane by H or Br atoms in the gas, whose measured activation energies are 0.03 to 0.22 eV, r²SCAN+rVV10 and HSE06-D3(BJ) gave no barrier, and CCSD(T) on r²SCAN+rVV10's paths was 67% too low, so all missed our mark. These checks, and any counts of repeated searches, are from calculations in our DFT code, another code. The quickest 26 of 28 steps that were searched afresh in both codes had the same sort of outcome, though in one a search found only a part of the path. Their r²SCAN+rVV10 barriers and other energies differed by a mean 0.018 eV (under 2%), and by at most 0.05 eV but for two reaction energies (0.13 and 0.28 eV), whose searches probably found different products. The other 2 weren't compared.", "In a random 44 steps with a whole barrier, a harder search from another seed moved that by a mean 0.04 eV (3%), and lowered no highest saddle by over 0.05 eV, but in two it found only a barrier 0.3 or 0.5 eV (5 or 48%) higher. Of eight with a partial or stray path, it lowered one by 1.05 eV (75% of those barriers' mean). Of 11 with no barrier, it gave a saddle in one. ", "Energies are electronic ones, extrapolated to no smearing, with no zero-point, thermal or entropy terms and no spin–orbit coupling. They hold for this slab and coverage, and the slab's size wasn't varied for this case."], "doubts": ["Semilocal DFT spreads an unpaired electron too widely, which usually lowers a radical's barriers, and can remove them.", "Some of these results are doubtful; see the notes after them."], "reacting_bonds": {"mechanism_searched": "The reacting Si atom takes F from the molecule, whose rest leaves as a radical.", "site_and_mechanism": "directly", "bonds_to_form": ["Si46–F72"], "bonds_to_break": ["F72–F73"]}, "outcome": "No barrier was found along this path. DFT followed it downhill to the reacted state. It starts 0.19 eV below the reactants apart, with the gas's nearest atom 3.9 Å from one of the surface's. The step's largest rise is from the path's end to the products apart.", "values": [{"quantity": "barrier from the path's start to its end", "definition": "No saddle was found, in r²SCAN+rVV10. The other methods didn't test that.", "eV": {"r²SCAN+rVV10": 0.0}}, {"quantity": "largest rise, with further reactions", "definition": "Each method's own largest rise from one state to a later one, between the reactants and the products, among the states that it calculated. In r²SCAN+rVV10 it's from the path's end to the products apart. It isn't that of the equation as written, since other bonds have changed too (in the path's end, Si52–F73 formed).", "eV": {"r²SCAN+rVV10": 3.27, "HSE06-D3(BJ)": 3.06, "rev-vdW-DF2": 3.44, "RPBE": 2.96}, "agreement": "The slab's 3 methods with dispersion span 0.38 eV, or 12% of r²SCAN+rVV10's value.", "zero_point_term_to_add_eV": {"r²SCAN+rVV10": -0.06}}, {"quantity": "reaction energy", "definition": "The energy of the products apart less that of the reactants apart. It's negative where the step releases energy. The surface after was relaxed from this path's end, and may not be in its lowest form.", "eV": {"r²SCAN+rVV10": -4.16, "HSE06-D3(BJ)": -4.15, "rev-vdW-DF2": -3.67, "RPBE": -3.64}, "agreement": "The slab's 3 methods with dispersion agree on the sign, and span 0.49 eV, or 12% of r²SCAN+rVV10's value. RPBE, without dispersion, has the same sign as r²SCAN+rVV10.", "zero_point_term_to_add_eV": {"r²SCAN+rVV10": 0.01}}, {"quantity": "reaction energy before anything leaves, with further reactions", "definition": "The energy of the path's end less that of the reactants apart. It isn't that of the equation as written, since other bonds have changed too (in the path's end, Si52–F73 formed).", "eV": {"r²SCAN+rVV10": -7.43, "HSE06-D3(BJ)": -7.22, "rev-vdW-DF2": -7.11, "RPBE": -6.61}, "agreement": "The slab's 3 methods with dispersion agree on the sign, and span 0.32 eV, or 4% of r²SCAN+rVV10's value. RPBE, without dispersion, has the same sign as r²SCAN+rVV10.", "zero_point_term_to_add_eV": {"r²SCAN+rVV10": 0.07}}, {"quantity": "desorption energy of what leaves, with further reactions", "definition": "The energy of the products apart less that of the path's end. It includes the surface's relaxation afterwards, and no barrier to it was searched for. It isn't that of the equation as written, since other bonds have changed too (in the path's end, Si52–F73 formed).", "eV": {"r²SCAN+rVV10": 3.27, "HSE06-D3(BJ)": 3.06, "rev-vdW-DF2": 3.44, "RPBE": 2.96}, "agreement": "The slab's 3 methods with dispersion agree on the sign, and span 0.38 eV, or 12% of r²SCAN+rVV10's value. RPBE, without dispersion, has the same sign as r²SCAN+rVV10.", "zero_point_term_to_add_eV": {"r²SCAN+rVV10": -0.06}}], "notes": ["A separate search over sites and conformers found no product of this equation alone that lies more than 0.05 eV below this path's."], "states": {"about": "All of these are r²SCAN+rVV10's, unless a key names another method. An atom's number is its place in the cell, and a bonded neighbour is any atom within about 1.3 times the sum of the covalent radii, which at a saddle can be a mere contact. Energies count from the surface before the step, with any arriving gas far away. An atom's moment is that within its Voronoi cell. A slab's gap and edges are those of the whole thin slab at its k-points, surface states and underside included, so they aren't the material's own. Those points omit Γ, so they can overstate even the slab's gap, and serve only to compare states. Where a molecule has no bound empty level, its LUMO is a state of its box. The dipole is the whole cell's, and is positive where its positive end is on top. Bader's charges are left out where their basins were doubtful, and on a slab with covalent bonds between like atoms, where their signs can mislead. Hirshfeld's are on another scale, and are usually several times smaller. ", "in_order": [{"state": "the surface before the step", "is": "a minimum", "bonded_neighbours_Å": {"Si46": "Si45 2.33, Si37 2.33, Si43 2.33"}, "hirshfeld_charges_e": {"Si46": 0.02}, "moments_muB": {"cell": 1.0, "Si46": 0.67}, "gap_eV": {"r²SCAN+rVV10": 1.1, "HSE06-D3(BJ)": 1.49}, "band_edges_from_the_vacuum_eV": {"r²SCAN+rVV10": {"highest_filled": -5.06, "lowest_empty": -3.96}, "HSE06-D3(BJ)": {"highest_filled": -5.3, "lowest_empty": -3.8}}, "dipole_e_Å": -0.01}, {"state": "the arriving gas", "is": "a molecule of F₂", "lengths_Å": {"F72–F73": 1.4}, "bonded_neighbours_Å": {"F72": "F73 1.40", "F73": "F72 1.40"}, "hirshfeld_charges_e": {"F72": 0.0, "F73": 0.0}, "homo_lumo_gap_eV": {"r²SCAN+rVV10": 4.66, "HSE06-D3(BJ)": 7.13}}, {"state": "the path's start", "is": "no minimum, but the point from which DFT's free relaxation began, as the potential's search placed it", "energy_eV": -0.19, "lengths_Å": {"Si46–F72": 3.9, "F72–F73": 1.53}}, {"state": "the path's end", "is": "a minimum", "energy_eV": -7.43, "lengths_Å": {"Si46–F72": 1.61, "F72–F73": 2.81}, "bonded_neighbours_Å": {"Si46": "F72 1.61, Si37 2.34, Si45 2.35, Si43 2.37", "F72": "Si46 1.61", "F73": "Si52 1.63"}, "hirshfeld_charges_e": {"Si46": 0.17, "F72": -0.19, "F73": -0.19}, "moments_muB": {"cell": 1.0, "Si40": 0.5}, "gap_eV": {"r²SCAN+rVV10": 0.88, "HSE06-D3(BJ)": 1.21}, "dipole_e_Å": -0.26, "other_bonds_since_the_reactants": "Si52–F73 formed, and Si40–Si52 parted"}, {"state": "the surface after the step", "is": "a minimum", "lengths_Å": {"Si46–F72": 1.62}, "bonded_neighbours_Å": {"Si46": "F72 1.62, Si45 2.35, Si37 2.35, Si43 2.35", "F72": "Si46 1.62"}, "hirshfeld_charges_e": {"Si46": 0.17, "F72": -0.2}, "gap_eV": {"r²SCAN+rVV10": 1.42, "HSE06-D3(BJ)": 1.84}, "band_edges_from_the_vacuum_eV": {"r²SCAN+rVV10": {"highest_filled": -5.25, "lowest_empty": -3.83}, "HSE06-D3(BJ)": {"highest_filled": -5.5, "lowest_empty": -3.66}}, "dipole_e_Å": -0.13}, {"state": "the leaving gas", "is": "an atom of F", "bonded_neighbours_Å": {"F73": "none"}, "hirshfeld_charges_e": {"F73": 0.0}, "moments_muB": {"molecule": 1.0, "F73": 1.0}}]}, "structures": {"about": "Positions in Å of the reacting groups and the atoms that hold them, with the vacuum along +z. The minima and saddles are r²SCAN+rVV10's. The slab is periodic in its plane, so two bonded atoms may be printed a cell apart.", "the path's start": "Si37 5.79 5.56 13.79; Si43 1.89 5.56 13.79; Si45 3.84 2.19 13.79; Si46 3.84 4.44 14.39; Si52 -0.01 4.43 14.54; F72 3.45 4.52 18.27; F73 3.26 4.55 19.79", "the path's end": "Si37 5.81 5.54 13.73; Si43 1.91 5.56 13.81; Si45 3.83 2.22 13.79; Si46 3.89 4.46 14.51; Si52 0.39 4.20 14.99; F72 4.01 4.51 16.12; F73 1.33 3.65 16.20"}, "notes_on_the_results": {"doubts": ["By the path's end, Si52–F73 formed, and Si40–Si52 parted too. The equation doesn't show that, and the energies include it."]}, "run_times": ["r²SCAN+rVV10 relaxation in VASP, with the learned potential PET-MAD choosing the steps (71 atoms): 1,176 s on 16 vCPUs (AMD EPYC).", "r²SCAN+rVV10 single point in VASP, after a rough start in RPBE, 7 runs (71 to 73 atoms): 455 to 3,165 s each on 32 vCPUs (AMD EPYC, Intel Xeon).", "search for the step's paths with the learned potential PET-MAD and D3(BJ) (73 atoms): 545 s on 16 vCPUs (AMD EPYC).", "starts for a second search with the learned potential PET-MAD and D3(BJ) (73 atoms): 200 s on 8 vCPUs (AMD EPYC).", "searches for saddles and their ends with a learned potential, and not DFT (73 atoms): 56 s on one shared H100.", "r²SCAN+rVV10 relaxation in VASP, with the learned potential PET-MAD choosing the steps, 4 runs (71 to 72 atoms): 561 to 1,019 s each on 32 vCPUs (AMD EPYC, Intel Xeon).", "r²SCAN+rVV10 relaxation of a molecule in VASP, with the learned potential PET-MAD choosing the steps, 2 runs (1 to 2 atoms): 123 to 161 s each on 8 vCPUs (AMD EPYC).", "r²SCAN+rVV10 single point of a molecule in VASP, after a rough start in RPBE, 2 runs (1 to 2 atoms): 95 to 310 s each on 8 vCPUs (AMD EPYC).", "r²SCAN+rVV10 search for saddles and their ends in VASP, with the learned potential PET-MAD choosing the steps (73 atoms): 20,952 s on 32 vCPUs (AMD EPYC).", "search for the lowest product with the learned potential PET-MAD and D3(BJ) (73 atoms): 115 s on 16 vCPUs (AMD EPYC).", "first guesses at the step's saddles with the learned potential PET-MAD and D3(BJ) (73 atoms): 345 s on 16 vCPUs (AMD EPYC).", "relaxations with a learned potential, and not DFT (72 atoms): 11 s on one shared H100.", "checks of the proposed structures with the learned potential PET-MAD and D3(BJ) (73 atoms): 21 s on 8 vCPUs (AMD EPYC).", "rev-vdW-DF2 single point of a molecule in VASP, after a rough start in RPBE, 2 runs (1 to 2 atoms): 82 to 134 s each on 8 vCPUs (AMD EPYC).", "RPBE single point of a molecule in VASP, after a rough start in RPBE, 2 runs (1 to 2 atoms): 48 to 74 s each on 8 vCPUs (AMD EPYC).", "HSE06-D3(BJ) single point of a molecule in VASP, after a rough start in RPBE, 2 runs (1 to 2 atoms): 30 to 70 s each on 8 vCPUs (AMD EPYC).", "rev-vdW-DF2 single point in VASP, after a rough start in RPBE, 3 runs (71 to 73 atoms): 170 to 497 s each on 16 vCPUs (AMD EPYC).", "RPBE single point in VASP, after a rough start in RPBE, 3 runs (71 to 73 atoms): 184 to 440 s each on 16 vCPUs (AMD EPYC).", "HSE06-D3(BJ) single point in VASP, after a rough start in RPBE, 3 runs (71 to 73 atoms): 1,032 to 1,989 s each on 32 vCPUs (AMD EPYC).", "r²SCAN+rVV10 force constants by finite differences in VASP, 3 runs (71 to 73 atoms): 3,731 to 4,314 s each on 32 vCPUs (AMD EPYC, Intel Xeon).", "r²SCAN+rVV10 force constants by finite differences in VASP, 2 runs (1 to 2 atoms): 323 to 481 s each on 8 vCPUs (AMD EPYC)."]}